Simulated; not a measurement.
{"formula": "Y3GaSi3", "space_group": "Imm2", "property": "band gap", "method": {"name": "HSE06, without phonons or spin–orbit coupling", "program": "dft", "known_error": "In our tests HSE06 closed several narrow gaps, of up to 0.3 eV, and an optical one of 0.75 eV. A zero can also be false where the real crystal has a lower symmetry."}, "structure": {"cell": {"a": 3.889, "b": 4.241, "c": 17.817}, "sites": [["Y", "2a", 0, 0, 0], ["Y", "2a", 0, 0, 0.3701], ["Y", "2b", 0, 0.5, 0.6806], ["Ga", "2b", 0, 0.5, 0.2506], ["Si", "2a", 0, 0, 0.5366], ["Si", "2a", 0, 0, 0.8325], ["Si", "2b", 0, 0.5, 0.1173]], "relaxed_in": "r²SCAN", "starting_structure": "a calculated one from the Alexandria database"}, "values": {"band_gap_eV": 0.0}, "ground_state": {"method": "r²SCAN", "program": "dft", "energy_above_hull_meV_per_atom": 13, "band_gap_eV": 0.0, "magnetic_order": "none"}, "run_times": {"this_property": ["HSE06 single point with band energies (7 atoms, 147 k-points, bands at 11 k-points): 28 s on 16 vCPUs (AMD EPYC)."]}}